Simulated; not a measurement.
{"formula": "Pb3Fe2(PO4)4", "space_group": "P2_1/c", "property": "refractive index and optical absorption", "method": {"name": "r²SCAN+U by independent particles, moved to HSE06's gap, without excitons, local fields, phonons or spin–orbit coupling", "program": "dft", "known_error": "We have no test on magnets, and in our tests on 54 other crystals with direct gaps over 1.2 eV, it missed the refractive index measured below the gap by 3% on average."}, "notes": ["In a magnet one shift for all transitions is crude, and those within an ion's own shell, which colour many such crystals, are missing. If p, d or f levels of Pb form a band edge, spin–orbit coupling mixes them, which can brighten a weak or forbidden transition, though not one that parity forbids.", "The onsets share the error of HSE06's gap. In our tests on 44 magnetic insulators of 3d metals, HSE06 missed the measured gap, mostly an edge of absorption, by 0.7 eV on average, and was usually too wide.", "Coordinates of k are in the reciprocal axes of the conventional cell.", "The remaining notes are on the crystal's structure and ground state.", "In our tests on oxides, the gap in r²SCAN with a U missed measured ones by 0.5 eV on average, and was about as often too wide as too narrow.", "r²SCAN+U can choose the wrong magnetic order, or give one to a crystal that really has none."], "values": {"refractive_index_at_long_wavelengths": 1.88, "electronic_permittivity": 3.55, "refractive_index_at_589_nm": 1.93, "refractive_index_at_589_nm_by_polarisation": {"at 15° from c": 1.92, "along b": 1.94, "at 42° from a": 1.94}, "birefringence_at_long_wavelengths": 0.019, "birefringence_at_589_nm": 0.021, "abbe_number": 23, "onset_of_direct_absorption_at_1_per_μm_eV": 3.65, "onset_above_band_gap_eV": 0.05, "onset_of_direct_absorption_at_10_per_μm_eV": 4.04, "direct_absorption_at_589_nm_per_μm": 0, "efficiency_of_an_ideal_solar_cell_0.5_μm_thick_by_direct_absorption_percent": 0.7}, "structure": {"cell": {"a": 9.033, "b": 9.1, "c": 9.358, "beta": 116.87}, "sites": [["Pb", "2a", 0, 0, 0], ["Pb", "4e", 0.3011, 0.208, 0.5326], ["Fe", "4e", 0.2462, 0.6327, 0.2428], ["P", "4e", 0.0191, 0.6375, 0.8437], ["P", "4e", 0.4258, 0.5886, 0.6394], ["O", "4e", 0.0789, 0.0034, 0.756], ["O", "4e", 0.0911, 0.7062, 0.7367], ["O", "4e", 0.0984, 0.2537, 0.1325], ["O", "4e", 0.1575, 0.5893, 0.0063], ["O", "4e", 0.3133, 0.0422, 0.1257], ["O", "4e", 0.389, 0.0469, 0.758], ["O", "4e", 0.3955, 0.6477, 0.4765], ["O", "4e", 0.4053, 0.7146, 0.7399]], "relaxed_in": "r²SCAN+U (U = 2.5 eV on Fe)", "starting_structure": "a measured one from the Crystallography Open Database"}, "ground_state": {"method": "r²SCAN+U", "program": "dft", "energy_above_hull_meV_per_atom": 0, "magnetic_order": "antiferromagnetic"}, "notes_on_the_results": {"notes": ["Every transition is moved up by 0.92 eV, which makes the least direct gap 3.62 eV, as in HSE06. The band gap in HSE06 is 3.59 eV, and without phonons nothing is absorbed between the two.", "The transition across r²SCAN+U's least direct gap, at a point near k = (0, 0.33, 0), is forbidden or nearly so: its Kane energy 2|p|²/m is under 0.01 eV. No transition at that point up to 3.0 eV higher has a mean Kane energy of 1 eV.", "The polarisations' onsets lie close together: their spread, from where one reaches 1 per μm to where all do, is 0.06 eV.", "Up to 11 eV, the mean ε₂, smoothed by 0.1 eV, has peaks of 1.5 at 4.3 eV, 1.5 at 5.0 eV and 4.3 at 7.8 eV."]}, "run_times": {"this_property": ["HSE06 single point with band energies (50 atoms, 20 k-points, bands at 7 k-points, spin-polarised): 2.4 min on 32 vCPUs (AMD EPYC).", "r²SCAN+U single point with independent-particle optics (50 atoms, 60 k-points, 30-point k-mesh for the optics, 357 bands, k·p interpolation between the k-points, spin-polarised): 4.9 min on 16 vCPUs (AMD EPYC).", "r²SCAN+U single point with independent-particle optics (50 atoms, 60 k-points, 1 k-point for the optics, 98 empty bands, spin-polarised): 4.2 min on 16 vCPUs (AMD EPYC).", "Together these used 3.7 vCPU-hours."]}}